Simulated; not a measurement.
{"formula": "FeCo3", "space_group": "P4/mmm", "property": "magnetic ground state among collinear orders", "method": {"name": "r²SCAN", "program": "dft", "known_error": "On metals of V to Ni other than oxides and halides in our tests, it told rightly whether a magnet has a net moment or is an antiferromagnet in 82 of 96, made strong magnets' net moments 14% too large on average, and gave moments to 13 of 22 that have no magnetic order. Its competing phases and elements may have used one too. Put on one zero, their energies agreed within 0.13 meV per atom in nine of ten, but about one magnetic run in fifty ended in another state."}, "notes": ["The moments are spins alone, and a site's is that within a sphere whose radius is about 0.4 of its atom's shortest bond.", "A label such as Co1 counts that element's sites, in the structure's order.", "Moments that are too large can reverse the polarisation's sign, as they do in iron.", "r²SCAN puts the magnetic metals Cr, Fe and Co too low in energy beside many of their compounds, so one that has been made can seem unstable, most of all where that element is among its competing phases.", "In our tests r²SCAN made most magnetic metals' net moments too large, a few by over half. A weak moment can be several times too large, and even a large one may not be real."], "caution": "Some of these results are doubtful; see the notes after them.", "values": {"magnetic_order": "ferromagnetic", "kind_of_order_is_decided_in_this_method": true, "net_moment_μB_per_formula_unit": 8.23, "magnetisation_T": 2.16, "site_moments_μB": {"Fe": 2.9, "Co1": 1.91, "Co2": 1.94}, "spin_polarisation_at_fermi_level_percent": -58, "list_of_orders": [{"order": "parallel spins", "energy_meV_per_magnetic_atom": 0}, {"order": "Co opposed to Fe (spins opposed in none of the Co1–Co2 pairs at 2.46 Å, none of the Fe–Fe pairs at 2.47 Å and all of the Co2–Fe pairs at 2.58 Å)", "energy_meV_per_magnetic_atom": 203}, {"order": "spins opposed in half of the Co1–Co2 pairs at 2.46 Å, none of the Fe–Fe pairs at 2.47 Å and half of the Co2–Fe pairs at 2.58 Å", "energy_meV_per_magnetic_atom": 219}, {"order": "spins opposed in all of the Co1–Co2 pairs at 2.46 Å, none of the Fe–Fe pairs at 2.47 Å and none of the Co2–Fe pairs at 2.58 Å", "energy_meV_per_magnetic_atom": 237}]}, "structure": {"cell": {"a": 2.473, "c": 7.252}, "sites": [["Fe", "1a", 0, 0, 0], ["Co", "1b", 0, 0, 0.5], ["Co", "2h", 0.5, 0.5, 0.261]], "relaxed_in": "r²SCAN", "starting_structure": "a calculated one from the Materials Project"}, "ground_state": {"method": "r²SCAN", "program": "dft", "energy_above_hull_meV_per_atom": 110}, "notes_on_the_results": {"notes": ["By their coarse meshes of k-points, the list's energies can be several meV off.", "The polarisation is averaged over about 0.1 eV, and is negative since it favours the minority spin.", "Another structure of this formula, one from the Materials Project in space group Pm-3m, lies 14 meV per atom below the crystal.", "This is the lowest state found from 18 collinear starts. The list's distances and energies, per Fe or Co atom, are from rougher runs with fewer k-points, on the structure relaxed from parallel spins. With the two compared states relaxed and with the full k-points, the best other state lies 200 meV per Fe or Co atom higher. The list leaves out further states, from +316 up."]}}